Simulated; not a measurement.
{"formula": "TaMoGaC", "space_group": "P-3m1", "property": "plasma frequency and Fermi velocity", "method": {"name": "r²SCAN", "program": "The DFT code and BoltzTraP2 26.3.1", "known_error": "In our tests on 28 metals, its plasma frequencies missed the measured ones by 13% in the median and were mostly too high, most of all in the magnets Fe and FeSn, at 1.7 and 2.6 times the measured."}, "notes": ["BoltzTraP2 interpolated the bands from 181 irreducible k-points. The sums over the Fermi surface are at 300 K, without spin–orbit coupling. The plasma frequency is Drude's, unscreened. All electrons are taken to have one mean free path λ, which isn't calculated. Correlations that make electrons heavier are left out."], "structure": {"cell": {"a": 3.097, "c": 13.2}, "sites": [["Ta", "2d", "1/3", "2/3", 0.0933], ["Mo", "2d", "1/3", "2/3", 0.4136], ["Ga", "2d", "1/3", "2/3", 0.7423], ["C", "1a", 0, 0, 0], ["C", "1b", 0, 0, 0.5]], "relaxed_in": "r²SCAN", "starting_structure": "a calculated one from the Open Quantum Materials Database"}, "values": {"plasma_frequency_eV": 4.51, "rms_fermi_velocity_1e5_m_per_s": 4.95, "resistivity_times_mean_free_path_1e-16_ohm_m2": 12.8, "lowest_plasma_frequency_eV": 1.77, "highest_plasma_frequency_eV": 5.37, "resistivity_times_mean_free_path_along_best_axis_1e-16_ohm_m2": 9.14, "resistivity_times_mean_free_path_along_worst_axis_1e-16_ohm_m2": 66.4}, "ground_state": {"method": "r²SCAN", "program": "dft", "energy_above_hull_meV_per_atom": 83, "magnetic_order": "none"}, "notes_on_the_results": {"notes": ["The plasma frequency is 5.37 eV in the ab plane and 1.77 along c, with a root mean square of 4.51. On their own k-mesh, these sums have 0.43 states per eV and atom at the Fermi level.", "The resistivity times λ is 9.14 × 10⁻¹⁶ Ω m² in the ab plane and 66.4 along c, with a harmonic mean of 12.8."]}, "run_times": {"this_property": ["r²SCAN single point with band energies, 2 runs (8 atoms, 441 k-points): 10 s (bands at 100 k-points) and 14 s (bands at 181 k-points) on 4 vCPUs (AMD EPYC).", "r²SCAN single point with band energies (8 atoms, 441 k-points, bands at 320 k-points): 9 s on 16 vCPUs (Intel Xeon).", "BoltzTraP2, band interpolation and Boltzmann transport, 2 runs (8 atoms, 5 bands): 5 s (100 irreducible k-points) and 5 s (181 irreducible k-points) on 4 vCPUs (AMD EPYC).", "Together these used 4.7 vCPU-minutes."]}}